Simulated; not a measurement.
{"formula": "ZnV2O2F8", "space_group": "P-1", "property": "spin–orbit splittings at the band edges", "method": {"name": "r²SCAN with spin–orbit coupling", "program": "dft", "known_error": "In our tests on 11 semiconductors with no atom heavier than tellurium, r²SCAN's split-off energies were typically 5% under the measured ones (in Carrier and Wei, arXiv:cond-mat/0403409), while its gaps are usually too narrow, and its spin splittings have had only one test against measurement (Sakano et al., arXiv:1205.3005)."}, "notes": ["The bands, and so the gap, were made self-consistent with spin–orbit coupling, with no atom moved.", "The crystal has an inversion, which with time reversal keeps every level twofold, so no band's spins are split.", "Coordinates of k are in the reciprocal axes of the conventional cell.", "The remaining notes are on the crystal's structure and ground state.", "In our tests on thirteen oxides of pentavalent V, the gap in r²SCAN was from 13% narrower than the measured one to 30% wider, and more often wider."], "caution": "The crystal's structure or ground state is in some doubt; see the notes after the results.", "structure": {"cell": {"a": 5.179, "b": 5.351, "c": 6.692, "alpha": 78.01, "beta": 80.04, "gamma": 74.88}, "sites": [["Zn", "1a", 0, 0, 0], ["V", "2i", 0.3657, 0.3536, 0.2285], ["O", "2i", 0.3658, 0.301, 0.4651], ["F", "2i", 0.1, 0.6567, 0.1935], ["F", "2i", 0.1221, 0.1752, 0.195], ["F", "2i", 0.3702, 0.9283, 0.8461], ["F", "2i", 0.3895, 0.4503, 0.8652]], "relaxed_in": "r²SCAN+rVV10", "starting_structure": "a guess, made by putting other elements into another crystal's structure, and relaxing or resizing it with learned potentials"}, "values": {"r²SCAN_gap_without_the_coupling_eV": 3.55, "r²SCAN_gap_with_the_coupling_eV": 3.55, "valence_top_at": "zone-boundary point k = (0.5, 0.5, 0.5)", "conduction_bottom_at": "zone-boundary point k = (0, 0, 0.5)", "valence_spin_splitting_meV": 0, "valence_spin_splitting_coefficient_α_eV_Å": 0, "conduction_spin_splitting_meV": 0, "conduction_spin_splitting_coefficient_α_eV_Å": 0}, "ground_state": {"method": "r²SCAN+rVV10", "program": "dft", "energy_above_hull_meV_per_atom": 0, "magnetic_order": "none"}, "notes_on_the_results": {"notes": ["Without the coupling, neither edge is a threefold level that lies clear of the other bands, so no split-off energy is given.", "The remaining notes are on the crystal's structure and ground state.", "The crystal's relaxation moved far from the starting structure."]}, "run_times": {"this_property": ["r²SCAN single point (13 atoms, 60 k-points): 8 s on 4 vCPUs (AMD EPYC).", "r²SCAN single point (13 atoms, 245 k-points): 11 s on 16 vCPUs (AMD EPYC).", "r²SCAN single point with band energies (13 atoms, 60 k-points, bands at 195 k-points): 9 s on 16 vCPUs (AMD EPYC).", "r²SCAN single point with band energies (13 atoms, 60 k-points, bands at 51 k-points): 20 s on 4 vCPUs (AMD EPYC).", "r²SCAN+SOC single point with band energies (13 atoms, 60 k-points, with a search for the band edges over many further k-points): 12 s on 16 vCPUs (AMD EPYC).", "Together these used 10 vCPU-minutes."]}}